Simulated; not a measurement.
{"formula": "Cu2CdGeSe2S2", "space_group": "C2", "property": "point defect", "of": {"defect": "N on Se's site"}, "method": {"name": "DD-RSH-CAM supercell at one k-point, with the atoms held where r²SCAN left them after a search in PBEsol, and corrected for its size", "program": "VASP 6.6.1, with our DFT code for the band gap and the permittivities, our DFT code for the step to the valence-band top, and pydefect 0.10.1 for the correction", "known_error": "Four deep acceptors' levels were 0.4 to 1.2 eV deeper than measured. Any check of this hybrid's levels against measurement, here or in the notes, used r²SCAN's step from the supercell's highest filled level to the valence-band top. None was repeated with the hybrid's own step, which is used here. That step is calculated in our DFT code, and is taken to be the same in VASP."}, "notes": ["Those differ slightly, which adds to the error of any difference between the runs, and can by itself fail a check.", "Charges from +1 to −1 were calculated, in a supercell of 48 atoms whose images lie 10.4 Å apart. There, at one mean-value k-point, away from Γ, VASP relaxed eight defect structures with PBEsol, and then, with r²SCAN, the best at each charge that the defect held. A relaxation stops, often at its first step in the second functional, once it is predicted to gain under 4 meV more in the first or 8 meV in the second, and that gain is counted. One that runs out of steps may have up to 50 meV left. The size correction (after Kumagai and Oba) uses a static permittivity of 11.2 to 11.5 by axis, from our DFT code's perturbation theory with r²SCAN. That functional gives this crystal a direct gap of only 0.44 eV, so the permittivity is a rough one, from a coarse k-mesh that avoids the points of high symmetry.", "Only the nearest neighbours are listed, so longer bonds may be left out.", "The remaining notes are on the crystal's structure and ground state.", "r²SCAN puts Cu's and Ag's filled d levels too high, so such a compound's gap is typically 0.6 to 1.1 eV too narrow, and can close."], "caution": "Some of these results are doubtful; see the notes after them.", "values": {"host_band_gap_eV": 1.64, "stable_charges": [0, -1], "transition_levels": [{"charges": "0/-1", "above_valence_band_eV": 0.93, "below_conduction_band_eV": 0.71}]}, "structure": {"cell": {"a": 12.092, "b": 5.626, "c": 5.64, "beta": 117.02}, "sites": [["Cu", "4c", 0.2505, 0, 0.2798], ["Cd", "2a", 0, 0.4955, 0], ["Ge", "2b", 0, 0.015, 0.5], ["Se", "4c", 0.1381, 0.7775, 0.8663], ["S", "4c", 0.1313, 0.2344, 0.4021]], "relaxed_in": "r²SCAN", "starting_structure": "a calculated one from the Open Quantum Materials Database"}, "ground_state": {"method": "r²SCAN", "program": "our DFT code", "energy_above_hull_meV_per_atom": 12, "magnetic_order": "none"}, "notes_on_the_results": {"notes": ["VASP then ran DD-RSH-CAM on two of the defect's structures and on the perfect cell, with the atoms held. Those are the states that were stable in r²SCAN or might become so, and the hybrid hasn't tested any other charge. The valence-band top is the perfect cell's highest level, moved by DD-RSH-CAM's own step from its k-point to the true top, and the gap of 1.6 eV is DD-RSH-CAM's by our DFT code. The step from the perfect cell's highest filled level to the valence-band top is 0.22 eV, by two DD-RSH-CAM runs in our DFT code on r²SCAN's structures: the perfect supercell at its one k-point, and the crystal's own cell on a k-mesh. Having only one k-point shifts that level, usually downwards through the exact exchange, and counting the step from it cancels that error. DD-RSH-CAM's share of exact exchange falls from 100% at short range to 10% at long range, which is the inverse of the crystal's electronic permittivity, and is half way between at 0.4 Å. In our tests DD-RSH-CAM gives Cu₂O its measured gap, but makes those of CuCl, CuBr and CuI 0.5 to 0.8 eV too wide.", "As the Fermi level rises through the gap, the defect's charge goes from 0 to −1. (0/−1) lies 0.93 eV above the valence-band top and 0.71 eV below the conduction-band bottom. No positive state was found to be stable in the gap.", "Counting from the valence-band top, the study from r²SCAN's energies, in HSE06's gap of 1.2 eV, has (0/−1) shallow, about 0.052 eV from the valence-band top by a hydrogen-like model.", "At a charge of −1, it has 1 Ge at 1.84 Å, 2 Cu at 1.98 Å and 1 Cd at 2.23 Å, where Se had 1 Ge at 2.39 Å, 2 Cu at 2.44 Å and 1 Cd at 2.65 Å. At a charge of 0, with one unpaired electron and 89% of the atoms' spin on one Cu, it has 1 Ge at 1.85 Å, 2 Cu at 1.97 Å and 1 Cd at 2.25 Å, where Se had 1 Ge at 2.39 Å, 2 Cu at 2.44 Å and 1 Cd at 2.65 Å.", "At a charge of 0, DD-RSH-CAM leaves a force of 1.3 eV/Å, net of any in the perfect cell, on an atom, so that state might gain up to some tenths of an eV by relaxing."]}, "run_times": {"this_property": ["Our DFT code, r²SCAN DFPT permittivity and Born charges with their ground state (8 atoms, 240 k-points, further k-points of its own for the field's response): 2.0 min on 16 vCPUs (AMD EPYC).", "Our DFT code, RPA@r²SCAN dielectric matrix at one q-point with its ground state (8 atoms, 4 k-points, 713 empty bands, 150 eV screening cutoff): 16 s on 16 vCPUs (AMD EPYC).", "Our DFT code, DD-RSH-CAM single point (8 atoms, 5×5×5 k-mesh): 2.5 min on 16 vCPUs (AMD EPYC).", "Our DFT code, DD-RSH-CAM's screened stand-in single point with band energies (8 atoms, 5×5×5 k-mesh, bands at 2 k-points): 4.4 min on 16 vCPUs (AMD EPYC).", "Our DFT code, r²SCAN single point (8 atoms, 60 k-points): 11 s on 4 vCPUs (Intel Xeon 6975P-C).", "Our DFT code, HSE06 single point with band energies (8 atoms, 5×5×5 k-mesh, bands at 2 k-points): 2.0 min on 16 vCPUs (AMD EPYC).", "Our DFT code, r²SCAN single point with band energies (8 atoms, 5×5×5 k-mesh, bands at 4 k-points): 14 s on 4 vCPUs (AMD EPYC).", "Our DFT code, r²SCAN DFPT permittivity and Born charges with their ground state (8 atoms, 48 k-points): 1.8 min on 16 vCPUs (AMD EPYC).", "Our DFT code, r²SCAN DFPT Γ-point phonons with their ground state (8 atoms, 48 k-points): 12 min on 16 vCPUs (AMD EPYC).", "pydefect, finite-size charge corrections, 8 runs: 2 s each on 4 vCPUs, summing to 16 s.", "Our DFT code, DD-RSH-CAM single point of the perfect supercell for the step to the valence-band top (48 atoms, 1 k-point): 43 s on 16 vCPUs (Intel Xeon).", "Our DFT code, DD-RSH-CAM single point with band edges for the step to the valence-band top (8 atoms, 125 k-points): 44 s on 16 vCPUs (Intel Xeon).", "Its runs, timed or not, include those on the perfect crystal, and the semilocal search for the defect's structures."]}}